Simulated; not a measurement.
{"defect": "a vacancy of O", "passivant": "F", "place": "2.0 Å into the amorphous HfO₂ from interface 1, amorphous HfO₂ under amorphous SiO₂", "stack": "amorphous HfO₂ on amorphous SiO₂", "series": ["the passivants of one O vacancy (at O114, a vacancy of O) in a stack of amorphous HfO₂ on amorphous SiO₂, by the passivant", "F at the O vacancy of amorphous HfO₂ in a stack of amorphous HfO₂ on amorphous SiO₂, by its depth at interface 1, amorphous HfO₂ under amorphous SiO₂"], "model": "The clean cell has 225 atoms and is 11.0 × 11.0 Å in the plane. It repeats 12 Å of amorphous HfO₂ and 12 Å of amorphous SiO₂, with no vacuum. The periodic stack has 12 Å of amorphous HfO₂ and 12 Å of amorphous SiO₂, with two abrupt interfaces and no hydrogen. Both glasses were melted and quenched together, with walls to keep their cations from mixing, on the learned potential NEP89, and then annealed on the learned potential PET-MAD, while a restraint kept the layers from polarising along the normal. This one was chosen from 12 that r²SCAN relaxed, by their energies, gaps, built-in fields and odd coordinations. r²SCAN aged it by keeping whichever of 441 local disturbances lowered it, and relaxed its atoms and its period at a fixed area. It is one model of many possible local structures.", "method": "Plane-wave PAW DFT in our DFT code, with waves that fade out about a cutoff of 510 eV and end at 561, the one k-point (¼, ¼, ¼) and 0.01 eV of Gaussian smearing. The meta-GGA r²SCAN and the screened hybrid HSE06 each relaxed all the atoms, at a fixed lattice. The learned potential PET-MAD, which knows no charge, relaxed 70 starts of the bare defect and 90 with the passivant, and proposed their forms. Rough neutral single points, and then the relaxed states' orbitals, suggested which charges could be stable with the Fermi level between about -0.3 and 5.8 eV on HSE06's scale below. No charge past ±4 was tried, nor past ±2 in a cell that differs from the clean one only by an O atom or an added H. r²SCAN relaxed the likeliest forms, and any that were built by rule, with the charge +2, +1, 0, −1 or −2 when bare and +1 or 0 with the passivant. In each charge that the bare defect or the passivated one held, it also relaxed any new form among the lowest two that another learned potential found from those forms and 32 or more distortions. For the bare and the passivated defect that search had two rounds, whose starts and forms are counted together, repeats included. The second had more and other distortions, and handed up to twice as many forms to r²SCAN. HSE06 relaxed the lowest of them, and further starts. Each charge's lowest state was then solved again with a free spin and a search for lower electronic states. A charge counts only if it stays at the defect, and its periodic images are removed by this study's own solution of Komsa and Pasquarello's model for layered dielectrics. The single points are only of the charges that HSE06 holds. So small a cell can't show a shallow level. A layer's band edges are calculated apart, in the same functional on a k-mesh, and lined up by the potential at its inner atoms. They are the bulk material's, and lack a thin layer's confinement, though a monolayer's are those of the lone sheet. A crystal's have r²SCAN's shift from spin–orbit coupling, which nothing else has, and a glass's lie in the tails of its bands. No energy has vibrations or temperature.", "known_errors": "Against 10 measured activation energies of H₂'s reaction with dangling bonds and of the H's loss, with zero-point terms, HSE06 was 0.35 eV off on average (16% of their size). That missed our marks, but beat predicting no change between like cases. The others' mean misses were: HISS 0.36 eV (17%), r²SCAN 0.39 eV (18%). At the Si and Ge of a channel, its barriers counted from H₂ in the gas were on average 0.33 eV too low (21%), and its energies to free an H atom 0.48 eV too high (18%). Some of the measured barriers count from H₂ dissolved in the oxide, which could move that first error by 0.1 eV (6%) either way. Those are all in Si, SiGe, SiC or SiO₂, and no other material's, passivant's or step's energy was checked. r²SCAN's anharmonic X–H stretches were on average 2.6% from 12 measured ones, some of them on free surfaces. That failed our check, as it did no better between like cases than predicting no change. Against 10 measured levels of dangling bonds at Si and SiC under SiO₂, HSE06 was 0.58 eV off on average (28% of the gap). That failed our check, as it did no better between like cases than predicting no change. On Si its +1/0 levels were on average 0.31 eV too low (28%), and its 0/−1 levels 0.13 eV too high (12%). On SiC those of a C adatom over a second-layer C, which may not be the measured centre, were 2.01 eV too high (62%). Against 46 measured levels of main-group defects in bulk crystals, placed in the middle of such stacks' channels, HSE06 gave a value for 43, and was 0.13 eV off on average (7% of the gap). That missed our marks, but beat predicting no change between like cases. Against 24 measured levels of transition metals placed likewise, HSE06 was 0.18 eV off on average (13% of the gap). That passed our check. Against 9 measured levels in insulators, which are less surely assigned, HSE06 gave a value for 7, and was 0.54 eV off on average (8% of the insulator's calculated gap), mostly too low. That missed our marks, but beat predicting no change between like cases. Against 36 measured valence offsets at insulators, HSE06 was 0.73 eV off on average (36% of their size), mostly too low. That missed our marks, but beat predicting no change between like cases. HSE06's isotropic hyperfine couplings were a median of 22% from 9 measured ones. That missed our marks, but beat predicting no change between like cases. This stack's HSE06 barrier for holes from amorphous HfO₂ into amorphous SiO₂, as a mean over its interfaces, is 0.37 eV (36%) under the median of 2 laboratories' measurements. A 4×4 k-mesh moved r²SCAN's formation energies of seven defects by up to 0.03 eV (about 1%) in a stack on Si that is 12 Å wide, and a Si vacancy's by 0.18 eV (about 5%) in one of 11 Å. The search for forms had one round unless the method says two, and it can miss a lower one, above all in a glass. After one round, a harder search put some charge over 0.1 eV lower in r²SCAN in 18 of 70 random defects, by 0.55 eV on average (19% of those formation energies) and up to 1.3. After two, a third round did so in 8 of 50 others, by 0.47 eV on average (23% of those formation energies) and up to 1.0. A state with fewer than two unpaired electrons had our DFT code's light search for lower electronic states, and its standard one lowered none of 180 such states. In 139 defects, VASP's r²SCAN levels on the same structures differed by 0.02 eV on average (0.8% of the first layer's HSE06 gap). In 73 cases drawn at random, a wider search from another seed found a passivated form over 0.1 eV lower in r²SCAN for 21, by up to 3.44 eV (74% of its binding energy). In 69 cases, VASP's r²SCAN binding energy on the same structures differed by 0.03 eV on average (0.5%).", "notes": ["The lone interstitial: In HSE06's charge −1 it brings the new bonds Hf6–O79, Hf8–F226, Hf9–O100, Hf9–F226, Hf14–O50, Hf17–O163, Hf20–O80 and Hf39–O105. Charge +1 is lower in part of the gap, with holes in a new bond between two of the stack's anions beside the F. At the valence edge only the ion is used, since such a glass can trap holes in that way by itself.", "Where a charge has rebonded, that goes into its binding and reaction energies too.", "Bare: In HSE06's charge +2 every held start rebonded, so that the defect left the site at which it was made, or spread into the glass. A level to a charge that stayed includes that rearrangement, which needn't be undone when the carrier returns.", "Bare: In r²SCAN charge +1 lies 0.61 eV lower, by its relaxation alone, once the defect has moved to a site nearby, which isn't counted here.", "Bare: No vacancy was annealed. An ionic glass can close up around an ionised one, so charge +2 may reach lower forms, which would raise its levels. In two bulk cells of amorphous IGZO, anneals gained 0.5 to 0.9 eV, though much of that may have been the glass's own ageing.", "Bare: A level within about 1 eV of an edge of amorphous HfO₂ may be that of a carrier which the glass traps by itself, beside the defect.", "With the passivant: Other charges were tried only in r²SCAN, which gave none that HSE06 took up. This cell can't show a shallow level."], "conventions": "Edges, levels and orbitals count from each functional's own valence edge of amorphous HfO₂, where that layer comes nearest to the bare defect, though a lone interstitial inside that layer counts from the edge at its own place. A built-in field makes that edge vary with depth, which moves any energy that changes the charge. A binding energy is what it takes to remove the passivant, and a reaction energy is negative where passivation gives energy off. An energy at an edge or at mid-gap has the Fermi level there in amorphous HfO₂, and each defect in its lowest held charge. Atoms keep their numbers in the clean stack, added ones follow those, and z runs across the layers. Each near atom is at its periodic image nearest the defect, so a bond may cross the cell's edge. An IAO charge is an atom's charge in our DFT code's intrinsic atomic orbitals.", "band_edges_eV": {"HSE06": {"amorphous HfO₂": {"valence": 0.0, "conduction": 5.55}, "amorphous SiO₂": {"valence": -0.8, "conduction": 6.67}}, "HISS": {"amorphous HfO₂": {"valence": 0.0, "conduction": 6.36}, "amorphous SiO₂": {"valence": -0.91, "conduction": 7.63}}, "TASK": {"amorphous HfO₂": {"valence": 0.0, "conduction": 5.32}, "amorphous SiO₂": {"valence": -0.82, "conduction": 7.68}}, "r²SCAN": {"amorphous HfO₂": {"valence": 0.0, "conduction": 4.44}, "amorphous SiO₂": {"valence": -0.72, "conduction": 5.64}}}, "binding_energy_eV": {"against a free F atom": {"with both in charge +1": {"HSE06": 7.04, "HISS": 7.28, "r²SCAN": 7.37}, "at the valence edge": {"HSE06": 2.68, "HISS": 2.31, "r²SCAN": 3.79}, "at mid-gap": {"HSE06": 5.46, "HISS": 5.49, "r²SCAN": 6.01}, "at the conduction edge": {"HSE06": 3.57, "HISS": 3.49, "r²SCAN": 4.85}}, "against interstitial F, as found at one place 4.7 Å into the amorphous HfO₂": {"at the valence edge, with that as the fluoride ion": {"HSE06": 1.82, "r²SCAN": 1.86}, "at mid-gap, with that as the fluoride ion": {"HSE06": 1.82, "r²SCAN": 1.86}, "at the conduction edge, with that as the fluoride ion": {"HSE06": -2.84, "r²SCAN": -1.53}}}, "reaction_energy_at_mid-gap_eV": {"exchanging atoms with F₂ molecules": {"HSE06": -4.68, "HISS": -4.84, "r²SCAN": -5.16}, "from HF, giving off 1/2 H₂": {"HSE06": -1.77, "HISS": -1.8, "r²SCAN": -2.34}}, "effect on the gap of amorphous HfO₂": {"bare, it has a deep level in the gap, with a charge that has rebonded; with the passivant, it has the charge +1 across the gap, as a fixed charge or an ionised donor": ["HSE06", "HISS", "r²SCAN"]}, "lowest_held_charges_as_the_Fermi_level_rises_through_that_gap": {"bare": {"HSE06": ["+2", "0", "−1", "−2"], "HISS": ["+2", "0", "−1", "−2"], "TASK": ["+2", "0", "−1", "−2"], "r²SCAN": ["+2", "0", "−1", "−2"]}, "passivated": {"HSE06": ["+1"], "HISS": ["+1"], "r²SCAN": ["+1"]}}, "charge_transition_levels_eV": {"bare": {"+2/+1, which are never the lowest together in HSE06": {"HSE06": 4.36, "HISS": 4.97, "TASK": 3.88, "r²SCAN": 3.58}, "+2/0": {"HSE06": 4.03, "HISS": 4.68, "TASK": 3.58, "r²SCAN": 3.28}, "+1/0, which are never the lowest together in HSE06": {"HSE06": 3.71, "HISS": 4.38, "TASK": 3.28, "r²SCAN": 2.98}, "0/−1": {"HSE06": 4.68, "HISS": 5.36, "TASK": 4.11, "r²SCAN": 3.82}, "−1/−2": {"HSE06": 4.8, "HISS": 5.54, "TASK": 4.46, "r²SCAN": 4.0}}, "passivated": "No deep level was found."}, "agreement_of_the_functionals": {"spread_of_the_binding_energy_at_mid-gap": "0.55 eV, or 10% of HSE06's binding energy", "all_give_the_reaction_with_the_elements_one_sign": true, "all_give_one_effect_on_the_gap": true}, "bare_at_mid-gap_in_HSE06": [{"charge": "+2", "net_spin_moment_mu_B": 0, "atoms": [{"atom": "Hf36", "bonds_angstrom": {"O210": 1.943, "O44": 1.944, "O177": 2.109, "O179": 2.153, "O207": 2.186, "O88": 2.363}, "iao_charge": 1.62, "iao_charge_in_the_clean_stack": 1.56}, {"atom": "Hf25", "bonds_angstrom": {"O64": 2.031, "O78": 2.061, "O198": 2.097, "O177": 2.098, "O100": 2.125, "O220": 2.139}, "iao_charge": 1.53, "iao_charge_in_the_clean_stack": 1.5}, {"atom": "Hf3", "bonds_angstrom": {"O80": 1.907, "O79": 2.019, "O78": 2.03, "O120": 2.08, "O109": 2.149}, "iao_charge": 1.54, "iao_charge_in_the_clean_stack": 1.56}, {"atom": "Hf40", "bonds_angstrom": {"O46": 1.987, "O50": 2.014, "O222": 2.052, "O78": 2.293, "O198": 2.312, "O207": 2.385}, "iao_charge": 1.71, "iao_charge_in_the_clean_stack": 1.68}, {"atom": "Hf9", "bonds_angstrom": {"O160": 2.0, "O184": 2.029, "O56": 2.081, "O113": 2.091, "O163": 2.133, "O100": 2.81}, "iao_charge": 1.61, "iao_charge_in_the_clean_stack": 1.58}, {"atom": "O204", "bonds_angstrom": {"Hf13": 2.064, "Hf12": 2.073, "Hf11": 2.136}, "bond_angles_degrees": [93.0, 128.9, 134.3], "iao_charge": -0.77, "iao_charge_in_the_clean_stack": -0.78}, {"atom": "Hf11", "bonds_angstrom": {"O181": 1.998, "O84": 2.047, "O194": 2.116, "O204": 2.136, "O163": 2.149, "O65": 2.205}, "iao_charge": 1.6, "iao_charge_in_the_clean_stack": 1.6}, {"atom": "O69", "bonds_angstrom": {"Hf20": 2.069, "Hf34": 2.112, "Hf8": 2.149}, "bond_angles_degrees": [97.8, 104.0, 111.9], "iao_charge": -0.79, "iao_charge_in_the_clean_stack": -0.83}], "distances_across_the_defect_angstrom": {"Hf25–Hf40": 3.41, "Hf25–Hf3": 3.55, "Hf3–Hf40": 3.88, "Hf36–Hf25": 3.91, "Hf36–Hf40": 4.02, "Hf36–Hf3": 4.8}, "new_bonds_angstrom": {"Hf9–O100": 2.81, "Hf14–O50": 2.36, "Hf36–O88": 2.36, "Hf36–O179": 2.15, "Hf39–O105": 2.63, "Hf40–O78": 2.29}, "broken_bonds_angstrom": {"Hf9–O204": 2.98, "Hf11–O69": 3.13, "Hf17–O78": 5.01, "Hf20–O50": 2.96, "Hf28–O89": 3.01, "Hf36–O162": 3.32}, "largest_move_of_a_host_atom_angstrom": {"within 5 Å": 2.41, "beyond": 0.37}, "localised_orbitals": [{"eV": 4.74, "spin": "both", "filling": 0.0, "share_on_the_near_atoms": 0.6, "largest_shares": {"Hf25": 0.24, "Hf3": 0.12, "O78": 0.08, "O220": 0.07}}], "included_correction_for_periodic_images_eV": 0.11}], "passivated_in_HSE06": [{"charge": "+1", "net_spin_moment_mu_B": 0, "atoms": [{"atom": "F226", "bonds_angstrom": {"Hf40": 2.22, "Hf3": 2.222, "Hf25": 2.274}, "bond_angles_degrees": [94.5, 110.2, 141.8], "iao_charge": -0.49}, {"atom": "Hf2", "bonds_angstrom": {"O103": 2.031, "O97": 2.037, "O108": 2.055, "O120": 2.114, "O89": 2.121, "O211": 2.171}, "iao_charge": 1.53, "iao_charge_in_the_clean_stack": 1.54}, {"atom": "O105", "bonds_angstrom": {"Hf31": 2.065, "Hf39": 2.166, "Hf29": 2.21}, "bond_angles_degrees": [107.1, 110.3, 142.3], "iao_charge": -0.79, "iao_charge_in_the_clean_stack": -0.77}, {"atom": "Hf9", "bonds_angstrom": {"O160": 1.997, "O184": 2.059, "O56": 2.061, "O113": 2.124, "O163": 2.128, "O100": 2.617}, "iao_charge": 1.6, "iao_charge_in_the_clean_stack": 1.58}, {"atom": "O204", "bonds_angstrom": {"Hf12": 2.062, "Hf13": 2.066, "Hf11": 2.159}, "bond_angles_degrees": [91.1, 130.0, 135.1], "iao_charge": -0.77, "iao_charge_in_the_clean_stack": -0.78}, {"atom": "Hf11", "bonds_angstrom": {"O181": 2.002, "O84": 2.033, "O163": 2.131, "O194": 2.157, "O204": 2.159, "O65": 2.18}, "iao_charge": 1.6, "iao_charge_in_the_clean_stack": 1.6}, {"atom": "O69", "bonds_angstrom": {"Hf20": 2.074, "Hf34": 2.12, "Hf8": 2.129}, "bond_angles_degrees": [97.4, 104.4, 114.1], "iao_charge": -0.78, "iao_charge_in_the_clean_stack": -0.83}, {"atom": "Hf17", "bonds_angstrom": {"O194": 1.954, "O219": 2.009, "O56": 2.043, "O211": 2.085, "O220": 2.102}, "iao_charge": 1.56, "iao_charge_in_the_clean_stack": 1.56}], "new_bonds_angstrom": {"Hf3–F226": 2.22, "Hf9–O100": 2.62, "Hf14–O50": 2.26, "Hf25–F226": 2.27, "Hf36–O88": 2.4, "Hf36–O179": 2.13, "Hf39–O105": 2.17, "Hf40–F226": 2.22}, "broken_bonds_angstrom": {"Hf2–O105": 2.9, "Hf9–O204": 2.95, "Hf11–O69": 3.16, "Hf17–O78": 2.83, "Hf20–O50": 2.99, "Hf28–O89": 3.29, "Hf36–O162": 3.29}, "largest_move_of_a_host_atom_angstrom": {"within 5 Å": 1.12, "beyond": 0.64}, "included_correction_for_periodic_images_eV": 0.02, "near_atoms_angstrom": {"F226": [0.0, 0.0, 0.0], "Hf40": [1.02, 1.41, 1.37], "Hf3": [0.4, -1.41, -1.67], "Hf25": [-1.73, 1.04, -1.05], "O78": [-1.42, -0.65, -2.05], "O198": [-0.69, 2.48, 0.31], "O222": [2.53, 0.15, 0.76], "O177": [-2.62, 0.22, 0.67], "O64": [-0.22, 1.86, -2.18], "O162": [1.08, -1.53, 2.26], "O109": [1.94, 0.11, -2.23], "O207": [-0.67, 0.64, 2.83], "O80": [1.96, -2.22, -0.63], "O50": [1.86, 2.51, -0.07], "O210": [-1.83, -2.43, 1.15], "Hf36": [-2.16, -0.94, 2.34], "O79": [-0.49, -3.21, -1.26], "Hf20": [3.64, 0.3, -1.01], "O120": [0.99, -1.99, -3.5], "O220": [-3.77, 0.56, -1.69], "O100": [-2.79, 2.94, -1.21], "O97": [-0.2, 0.19, -4.45], "O56": [-2.36, 1.57, -4.07], "O69": [4.13, 2.14, -1.84], "Hf34": [3.33, 3.8, -0.8], "Hf17": [-3.62, 0.01, -3.71], "O160": [-0.95, 4.35, -2.96], "Hf2": [-0.42, -1.74, -5.05], "O219": [-4.14, -1.8, -3.0], "Hf8": [-4.83, 2.43, -1.3], "O108": [-1.19, -3.5, -4.3], "O211": [-2.55, -1.31, -4.92], "Hf9": [-2.62, 3.59, -3.74], "O84": [2.99, 2.72, -4.58], "Hf29": [-1.13, 1.35, -5.85], "O163": [-4.6, 3.0, -3.24], "O103": [1.08, -2.52, -6.17], "O113": [-1.64, 3.42, -5.61], "O105": [0.43, 0.26, -6.97], "O194": [-4.96, 0.78, -4.9], "Hf39": [2.3, 1.29, -6.63], "O89": [-1.18, -1.8, -7.03], "Hf11": [5.01, 2.68, -4.82], "O184": [-3.17, 5.33, -4.68], "O204": [-4.28, 3.0, -6.1], "O181": [4.61, 4.64, -4.79], "O65": [4.38, 1.8, -6.72], "Hf31": [0.75, -1.46, -8.07], "Hf12": [-4.68, 1.27, -7.15], "Hf13": [-3.14, 4.64, -6.63]}}], "higher_forms_with_the_passivant": {"charge +1": {"r²SCAN": [{"eV_higher": 0.53, "net_spin_moment_mu_B": 0, "new_bonds_angstrom": {"Hf3–F226": 2.47, "Hf9–O100": 2.52, "Hf14–O50": 2.24, "Hf25–F226": 2.42, "Hf36–F226": 2.25, "Hf39–O105": 2.38, "Hf40–F226": 2.31}, "broken_bonds_angstrom": {"Hf9–O204": 3.04, "Hf11–O69": 3.25, "Hf17–O78": 2.98, "Hf20–O50": 3.12, "Hf28–O89": 3.12}}]}}, "charges_tried_and_not_held_with_the_passivant": {"r²SCAN": {"0": "an electron lay in the stack's own empty states, wholly or in part"}}, "run_times": ["r²SCAN relaxation in our DFT code, 63 runs (224 to 226 atoms): 109 to 2,212 s each on 16 vCPUs (AMD EPYC, AMD EPYC 9755, Intel Xeon, Intel Xeon 6975P-C, Intel Xeon Platinum 8488C).", "search of the defect's forms with the learned potential PET-MAD, 6 runs (224 to 226 atoms): 211 to 495 s each on 16 vCPUs (AMD EPYC, Intel Xeon).", "r²SCAN single point with a search for lower states in our DFT code, 13 runs (224 to 226 atoms): 203 to 2,070 s each on 16 vCPUs (AMD EPYC, AMD EPYC 9755, Intel Xeon).", "r²SCAN rough single points on the proposed forms in our DFT code, 13 runs (224 to 226 atoms): 49 to 424 s each on 16 vCPUs (AMD EPYC, AMD EPYC 9R45, Intel Xeon, Intel Xeon 6975P-C).", "relaxations with a learned potential, and not DFT, 17 runs (224 to 226 atoms): 6 to 19 s each on one shared H100.", "HSE06 relaxation in our DFT code, 8 runs (224 to 226 atoms): 588 to 1,555 s each on 16 vCPUs (AMD EPYC, Intel Xeon, Intel Xeon 6975P-C).", "HSE06 single point with a search for lower states in our DFT code (225 atoms): 48 s on one H200.", "HSE06 relaxation in our DFT code, 7 runs (224 to 226 atoms): 739 to 3,483 s each on 32 vCPUs (AMD EPYC, AMD EPYC 9755, Intel Xeon).", "HSE06 single point with a search for lower states in our DFT code, 6 runs (224 to 225 atoms): 919 to 2,504 s each on 32 vCPUs (AMD EPYC, Intel Xeon).", "HISS single point with a search for lower states in our DFT code, 5 runs (224 atoms): 61 to 93 s each on one H100.", "HISS single point with a search for lower states in our DFT code (225 atoms): 75 s on one H200.", "TASK single point with a search for lower states in our DFT code, 5 runs (224 atoms): 16 to 27 s each on one H100.", "TASK single point with a search for lower states in our DFT code (225 atoms): 191 s on 16 vCPUs (AMD EPYC).", "r²SCAN relaxation in our DFT code (225 atoms): 14 s on one H100.", "HISS single point with a search for lower states in our DFT code (225 atoms): 1,213 s on 32 vCPUs (AMD EPYC).", "HSE06 single point with a search for lower states in our DFT code, 3 runs (226 atoms): 48 to 54 s each on one H100."]}